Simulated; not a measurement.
{"material": "amorphous GeO₂ on 3C-SiC", "family": "amorphous insulators on silicon, germanium and other cubic channels", "design": {"channel": "3C-SiC", "host": "Ge", "guest": null, "share": 0.2, "nitrogen": 0}, "what": "one periodic stack of amorphous GeO₂ and 3C-SiC(001), with two interfaces", "formula": "C60Ge30O80Si70", "method": "A stack is periodic, with two abrupt interfaces on 3C-SiC(001), and has no native oxide, interlayer, hydrogen or fixed charge. Both of the channel's faces end in Si. The insulator has just enough extra anions to take the electrons of the faces' cut bonds. The insulator was melted and quenched between the faces by the learned potential PET-MAD, with every mass set to 25 u, under restraints that keep the channel whole, its back bonds free of anions, the anions apart and the film unpolarised. Then r²SCAN relaxed it for up to about eight steps at one k-point, with the channel's inner planes held, and lined up the two sides by the potentials at their atoms. The insulator's edges are medians over 6 cells of the glass alone, which PET-MAD quenched and r²SCAN relaxed. They are from PBE0 with 1/ε∞ of exact exchange, in one snapshot of PET-MAD's zero-point and 300 K vibrations. The channel's edges are HSE06's at r²SCAN's lattice, with the valence edge raised as spin–orbit coupling raises r²SCAN's. The code is our DFT code, but for the channel's lattice and spin–orbit shift and the glass's ε∞, which are VASP's.", "check_against_measurements": {"summary": "This method failed its check, against internal photoemission from one group on 12 channels and photoemission from seven groups on silicon. Between channels, a change in the insulator's conduction edge over the channel's valence edge was 0.68 eV off (root mean square), where 0.5 was allowed and predicting no change gives 0.70. A change of insulator was 0.69 eV off for electrons, against 0.64, and 0.87 for holes, against 0.92. Without silica, both were about twice as far off as predicting no change. Against internal photoemission, the conduction edges of insulators other than silica lay 0.5 eV too low on silicon, on average, and 0.5 eV too high on germanium. Barriers for holes were 0.7 eV too high on average, and Al₂O₃'s and HfO₂'s on silicon 0.9 to 2.3 eV too high. Nine of the alloy channels weren't compared, SiGe among them. The channel's gap, which the barrier for electrons subtracts, is unchecked, as are the density, the permittivity and the bonds.", "properties": {}}, "caveats": ["The potential feels no long-range field, and it sets where the ions near the interface end up, and so the interface's dipole. Melting eight pairs again in r²SCAN moved their mean barriers by up to 0.7 eV, and the standard errors leave that out.", "A stack has a gap if r²SCAN gives it over 0.3 eV at its one k-point. The others are averaged in, and the mean is unsound if they are the majority.", "By our own rule, a cell is partly crystallised if its cations' strongest Bragg peak is over half a perfect crystal's. Glassy ones have 0.15 to 0.4 of it, and some lie between.", "The hybrid's gaps of these glasses can miss those of real films by about 2 eV either way. Silica's is 9.9 eV against a measured 8.9 (Afanas'ev and Stesmans, 2000)."], "this_stack": {"electron_barrier_ev": 0.885, "hole_barrier_ev": 3.539, "r2scan_gap_at_one_k_point_ev": 2.321}, "mean_of_all_stacks": {"electron_barrier_ev": 0.73, "hole_barrier_ev": 3.694, "percent_with_a_gap": 80.0}, "partly_crystallised": false, "strongest_bragg_peak_of_the_cations": 0.288, "mean_atom_of_the_channel_faces": {"bonds_to_insulator_anions": 2.0, "bonds_to_insulator_cations": 0.0, "bonds_along_the_face": 0.0, "share_with_under_four_bonds": 0.0}, "largest_force_left_ev_angstrom": 0.102, "quench_ps": 14.4, "structure_from_learned_potential": {"lattice_angstrom": [[8.708, 4.354, 0.0], [-4.354, 8.708, 0.0], [0.0, 0.0, 33.74]], "sites_fractional": [["Si", 0.0185, 0.0056, 0.3843], ["Si", 0.3059, 0.1, 0.3858], ["Si", 0.2009, 0.3996, 0.3858], ["Si", 0.4968, 0.4987, 0.3865], ["Si", 0.3678, 0.7773, 0.3908], ["Si", 0.7322, 0.9143, 0.3919], ["Si", 0.6041, 0.2014, 0.3865], ["Si", 0.9044, 0.3013, 0.3856], ["Si", 0.7928, 0.5978, 0.3858], ["Si", 0.0806, 0.695, 0.3848], ["C", 0.2525, 0.2495, 0.3543], ["C", 0.353, 0.9416, 0.3577], ["C", 0.4428, 0.6477, 0.3553], ["C", 0.5503, 0.3497, 0.3549], ["C", 0.6562, 0.0481, 0.3567], ["C", 0.7471, 0.7557, 0.3573], ["C", 0.8496, 0.4505, 0.3543], ["C", 0.9565, 0.1528, 0.3538], ["C", 0.0493, 0.8497, 0.3531], ["C", 0.1455, 0.5478, 0.3542], ["Si", 0.1032, 0.2015, 0.3218], ["Si", 0.2019, 0.898, 0.3226], ["Si", 0.2967, 0.5985, 0.3222], ["Si", 0.4015, 0.3001, 0.3224], ["Si", 0.5036, 0.9955, 0.3245], ["Si", 0.5964, 0.7033, 0.3241], ["Si", 0.6995, 0.3998, 0.3225], ["Si", 0.8028, 0.1006, 0.3228], ["Si", 0.8974, 0.8012, 0.3225], ["Si", 0.9981, 0.4989, 0.322], ["C", 0.15, 0.05, 0.2904], ["C", 0.45, 0.15, 0.2904], ["C", 0.35, 0.45, 0.2904], ["C", 0.65, 0.55, 0.2904], ["C", 0.55, 0.85, 0.2904], ["C", 0.85, 0.95, 0.2904], ["C", 0.75, 0.25, 0.2904], ["C", 0.05, 0.35, 0.2904], ["C", 0.95, 0.65, 0.2904], ["C", 0.25, 0.75, 0.2904], ["Si", 0.0, 0.0, 0.2581], ["Si", 0.3, 0.1, 0.2581], ["Si", 0.2, 0.4, 0.2581], ["Si", 0.5, 0.5, 0.2581], ["Si", 0.4, 0.8, 0.2581], ["Si", 0.7, 0.9, 0.2581], ["Si", 0.6, 0.2, 0.2581], ["Si", 0.9, 0.3, 0.2581], ["Si", 0.8, 0.6, 0.2581], ["Si", 0.1, 0.7, 0.2581], ["C", 0.25, 0.25, 0.2258], ["C", 0.35, 0.95, 0.2258], ["C", 0.45, 0.65, 0.2258], ["C", 0.55, 0.35, 0.2258], ["C", 0.65, 0.05, 0.2258], ["C", 0.75, 0.75, 0.2258], ["C", 0.85, 0.45, 0.2258], ["C", 0.95, 0.15, 0.2258], ["C", 0.05, 0.85, 0.2258], ["C", 0.15, 0.55, 0.2258], ["Si", 0.1, 0.2, 0.1936], ["Si", 0.2, 0.9, 0.1936], ["Si", 0.3, 0.6, 0.1936], ["Si", 0.4, 0.3, 0.1936], ["Si", 0.5, 1.0, 0.1936], ["Si", 0.6, 0.7, 0.1936], ["Si", 0.7, 0.4, 0.1936], ["Si", 0.8, 0.1, 0.1936], ["Si", 0.9, 0.8, 0.1936], ["Si", 1.0, 0.5, 0.1936], ["C", 0.15, 0.05, 0.1613], ["C", 0.45, 0.15, 0.1613], ["C", 0.35, 0.45, 0.1613], ["C", 0.65, 0.55, 0.1613], ["C", 0.55, 0.85, 0.1613], ["C", 0.85, 0.95, 0.1613], ["C", 0.75, 0.25, 0.1613], ["C", 0.05, 0.35, 0.1613], ["C", 0.95, 0.65, 0.1613], ["C", 0.25, 0.75, 0.1613], ["Si", 0.0, 0.0, 0.129], ["Si", 0.3, 0.1, 0.129], ["Si", 0.2, 0.4, 0.129], ["Si", 0.5, 0.5, 0.129], ["Si", 0.4, 0.8, 0.129], ["Si", 0.7, 0.9, 0.129], ["Si", 0.6, 0.2, 0.129], ["Si", 0.9, 0.3, 0.129], ["Si", 0.8, 0.6, 0.129], ["Si", 0.1, 0.7, 0.129], ["C", 0.25, 0.25, 0.0968], ["C", 0.35, 0.95, 0.0968], ["C", 0.45, 0.65, 0.0968], ["C", 0.55, 0.35, 0.0968], ["C", 0.65, 0.05, 0.0968], ["C", 0.75, 0.75, 0.0968], ["C", 0.85, 0.45, 0.0968], ["C", 0.95, 0.15, 0.0968], ["C", 0.05, 0.85, 0.0968], ["C", 0.15, 0.55, 0.0968], ["Si", 0.0956, 0.2001, 0.0635], ["Si", 0.1965, 0.9025, 0.0646], ["Si", 0.2999, 0.602, 0.0654], ["Si", 0.4028, 0.3037, 0.0633], ["Si", 0.5005, 0.0039, 0.0651], ["Si", 0.5967, 0.7002, 0.0654], ["Si", 0.6962, 0.399, 0.0627], ["Si", 0.8038, 0.0995, 0.0634], ["Si", 0.9012, 0.7986, 0.0658], ["Si", 0.9995, 0.5006, 0.0658], ["C", 0.1415, 0.0498, 0.0295], ["C", 0.4547, 0.1538, 0.0303], ["C", 0.3495, 0.4563, 0.0318], ["C", 0.6393, 0.5522, 0.0308], ["C", 0.5477, 0.8522, 0.0351], ["C", 0.8525, 0.9437, 0.0328], ["C", 0.7547, 0.2478, 0.0282], ["C", 0.0476, 0.3549, 0.0331], ["C", 0.9488, 0.649, 0.0342], ["C", 0.2482, 0.7522, 0.0341], ["Si", 0.9969, 0.9675, 0.9964], ["Si", 0.2974, 0.1054, 0.001], ["Si", 0.1989, 0.4001, 0.0017], ["Si", 0.4793, 0.5334, 0.9965], ["Si", 0.3938, 0.8191, 0.0037], ["Si", 0.6999, 0.8883, 0.0038], ["Si", 0.6133, 0.1727, 0.996], ["Si", 0.899, 0.3337, 0.9981], ["Si", 0.7938, 0.6107, 0.0033], ["Si", 0.1032, 0.6875, 0.003], ["O", 0.6183, 0.2504, 0.9535], ["O", 0.9082, 0.5161, 0.8469], ["O", 0.9856, 0.2679, 0.8031], ["Ge", 0.7017, 0.3429, 0.4936], ["Ge", 0.0868, 0.9814, 0.5562], ["Ge", 0.051, 0.6862, 0.5205], ["O", 0.8619, 0.3623, 0.4698], ["O", 0.4033, 0.5887, 0.5384], ["Ge", 0.3883, 0.4141, 0.7566], ["Ge", 0.5238, 0.1908, 0.6418], ["Ge", 0.2939, 0.8311, 0.6125], ["O", 0.2235, 0.7802, 0.7271], ["O", 0.0419, 0.8649, 0.5178], ["O", 0.696, 0.9444, 0.593], ["O", 0.6474, 0.5454, 0.4079], ["O", 0.3469, 0.9596, 0.979], ["O", 0.8409, 0.8289, 0.7316], ["O", 0.0531, 0.3506, 0.4088], ["O", 0.2314, 0.1133, 0.8354], ["Ge", 0.195, 0.9454, 0.7439], ["Ge", 0.9668, 0.3454, 0.8501], ["O", 0.3458, 0.977, 0.7711], ["O", 0.9025, 0.578, 0.5233], ["Ge", 0.8879, 0.9061, 0.776], ["Ge", 0.2367, 0.268, 0.5384], ["Ge", 0.4776, 0.132, 0.4914], ["O", 0.9379, 0.6471, 0.4089], ["O", 0.442, 0.6867, 0.9785], ["O", 0.6112, 0.0549, 0.6662], ["O", 0.6655, 0.5564, 0.5751], ["O", 0.0582, 0.823, 0.9777], ["O", 0.0596, 0.9543, 0.7778], ["Ge", 0.5315, 0.8474, 0.4663], ["Ge", 0.8288, 0.2283, 0.7798], ["Ge", 0.722, 0.3881, 0.5882], ["O", 0.4538, 0.7433, 0.4309], ["O", 0.2268, 0.0888, 0.5452], ["O", 0.46, 0.4589, 0.9539], ["Ge", 0.5789, 0.6038, 0.5305], ["Ge", 0.8545, 0.7086, 0.6934], ["O", 0.8909, 0.3503, 0.6055], ["O", 0.6101, 0.22, 0.4668], ["O", 0.1328, 0.1884, 0.6298], ["O", 0.1597, 0.0542, 0.4086], ["O", 0.7375, 0.5721, 0.6929], ["O", 0.3208, 0.9412, 0.6526], ["O", 0.7101, 0.2937, 0.5438], ["O", 0.1355, 0.6338, 0.5631], ["O", 0.6591, 0.9103, 0.4348], ["Ge", 0.8892, 0.6146, 0.8034], ["O", 0.8798, 0.2261, 0.8828], ["O", 0.4621, 0.1311, 0.5961], ["O", 0.8364, 0.4757, 0.9784], ["O", 0.1113, 0.5807, 0.4797], ["O", 0.9179, 0.0277, 0.9571], ["O", 0.0159, 0.6261, 0.6936], ["Ge", 0.225, 0.2032, 0.8795], ["O", 0.8793, 0.0883, 0.6495], ["O", 0.3121, 0.2531, 0.7616], ["O", 0.6191, 0.3374, 0.629], ["O", 0.1287, 0.884, 0.5979], ["O", 0.1505, 0.5454, 0.9791], ["O", 0.7277, 0.3217, 0.8137], ["O", 0.0468, 0.6042, 0.7782], ["Ge", 0.2408, 0.102, 0.6633], ["O", 0.452, 0.1529, 0.4075], ["O", 0.648, 0.0192, 0.9787], ["O", 0.1296, 0.0952, 0.9104], ["Ge", 0.538, 0.9895, 0.5729], ["O", 0.598, 0.7691, 0.5089], ["O", 0.1541, 0.0667, 0.7075], ["O", 0.2524, 0.2546, 0.9798], ["O", 0.0798, 0.3169, 0.5181], ["O", 0.4476, 0.4525, 0.8056], ["Ge", 0.7478, 0.9693, 0.6421], ["O", 0.8583, 0.7886, 0.8148], ["O", 0.3796, 0.2214, 0.9046], ["O", 0.788, 0.0548, 0.7802], ["O", 0.2638, 0.5062, 0.7315], ["O", 0.4183, 0.8562, 0.5752], ["O", 0.5389, 0.4121, 0.7284], ["O", 0.9792, 0.2815, 0.9594], ["O", 0.5816, 0.3972, 0.8782], ["Ge", 0.9923, 0.4496, 0.4944], ["O", 0.3483, 0.4483, 0.4086], ["O", 0.3714, 0.2696, 0.504], ["O", 0.3772, 0.2194, 0.6706], ["O", 0.8846, 0.9596, 0.4095], ["Ge", 0.1335, 0.6276, 0.7331], ["O", 0.7566, 0.2493, 0.4056], ["O", 0.7478, 0.7502, 0.979], ["Ge", 0.507, 0.3321, 0.9208], ["Ge", 0.9617, 0.185, 0.6133], ["O", 0.2737, 0.3764, 0.5792], ["O", 0.132, 0.3561, 0.8722], ["Ge", 0.5596, 0.3371, 0.8296], ["O", 0.8092, 0.3134, 0.7343], ["O", 0.6155, 0.4983, 0.4904], ["O", 0.2144, 0.7448, 0.4095], ["O", 0.9528, 0.0922, 0.5683], ["O", 0.5027, 0.1676, 0.8226], ["O", 0.7457, 0.5671, 0.7752], ["O", 0.3149, 0.6521, 0.6208], ["Ge", 0.2888, 0.5564, 0.5766], ["Ge", 0.7089, 0.4655, 0.7333], ["O", 0.5789, 0.0447, 0.526], ["Ge", 0.3508, 0.1297, 0.7973], ["Ge", 0.968, 0.1556, 0.9234], ["O", 0.4087, 0.9816, 0.4702], ["O", 0.8076, 0.8044, 0.6523]]}, "structure_after_r2scan": {"lattice_angstrom": [[8.708, 4.354, 0.0], [-4.354, 8.708, 0.0], [0.0, 0.0, 33.74]], "sites_fractional": [["Si", 0.0187, 0.0058, 0.3841], ["Si", 0.3072, 0.1005, 0.386], ["Si", 0.2013, 0.4005, 0.3853], ["Si", 0.4971, 0.4987, 0.3858], ["Si", 0.3686, 0.777, 0.3903], ["Si", 0.7341, 0.9094, 0.3916], ["Si", 0.6046, 0.2012, 0.386], ["Si", 0.9043, 0.3019, 0.385], ["Si", 0.793, 0.5983, 0.3847], ["Si", 0.0811, 0.6955, 0.3841], ["C", 0.253, 0.2495, 0.3545], ["C", 0.3543, 0.942, 0.3579], ["C", 0.4437, 0.6483, 0.355], ["C", 0.5503, 0.3493, 0.3546], ["C", 0.6564, 0.0462, 0.3574], ["C", 0.7477, 0.7554, 0.3564], ["C", 0.8498, 0.4505, 0.3539], ["C", 0.9566, 0.1531, 0.3539], ["C", 0.0493, 0.8504, 0.3529], ["C", 0.146, 0.5482, 0.3539], ["Si", 0.1034, 0.2016, 0.3219], ["Si", 0.2022, 0.898, 0.3227], ["Si", 0.2972, 0.5989, 0.3221], ["Si", 0.4013, 0.3, 0.3224], ["Si", 0.5038, 0.9955, 0.3246], ["Si", 0.5968, 0.7031, 0.3237], ["Si", 0.6996, 0.3996, 0.3224], ["Si", 0.8029, 0.1, 0.323], ["Si", 0.898, 0.8015, 0.3222], ["Si", 0.9986, 0.499, 0.3218], ["C", 0.15, 0.05, 0.2904], ["C", 0.45, 0.15, 0.2904], ["C", 0.35, 0.45, 0.2904], ["C", 0.65, 0.55, 0.2904], ["C", 0.55, 0.85, 0.2904], ["C", 0.85, 0.95, 0.2904], ["C", 0.75, 0.25, 0.2904], ["C", 0.05, 0.35, 0.2904], ["C", 0.95, 0.65, 0.2904], ["C", 0.25, 0.75, 0.2904], ["Si", 0.0, 0.0, 0.2581], ["Si", 0.3, 0.1, 0.2581], ["Si", 0.2, 0.4, 0.2581], ["Si", 0.5, 0.5, 0.2581], ["Si", 0.4, 0.8, 0.2581], ["Si", 0.7, 0.9, 0.2581], ["Si", 0.6, 0.2, 0.2581], ["Si", 0.9, 0.3, 0.2581], ["Si", 0.8, 0.6, 0.2581], ["Si", 0.1, 0.7, 0.2581], ["C", 0.25, 0.25, 0.2258], ["C", 0.35, 0.95, 0.2258], ["C", 0.45, 0.65, 0.2258], ["C", 0.55, 0.35, 0.2258], ["C", 0.65, 0.05, 0.2258], ["C", 0.75, 0.75, 0.2258], ["C", 0.85, 0.45, 0.2258], ["C", 0.95, 0.15, 0.2258], ["C", 0.05, 0.85, 0.2258], ["C", 0.15, 0.55, 0.2258], ["Si", 0.1, 0.2, 0.1936], ["Si", 0.2, 0.9, 0.1936], ["Si", 0.3, 0.6, 0.1936], ["Si", 0.4, 0.3, 0.1936], ["Si", 0.5, 1.0, 0.1936], ["Si", 0.6, 0.7, 0.1936], ["Si", 0.7, 0.4, 0.1936], ["Si", 0.8, 0.1, 0.1936], ["Si", 0.9, 0.8, 0.1936], ["Si", 1.0, 0.5, 0.1936], ["C", 0.15, 0.05, 0.1613], ["C", 0.45, 0.15, 0.1613], ["C", 0.35, 0.45, 0.1613], ["C", 0.65, 0.55, 0.1613], ["C", 0.55, 0.85, 0.1613], ["C", 0.85, 0.95, 0.1613], ["C", 0.75, 0.25, 0.1613], ["C", 0.05, 0.35, 0.1613], ["C", 0.95, 0.65, 0.1613], ["C", 0.25, 0.75, 0.1613], ["Si", 0.0, 0.0, 0.129], ["Si", 0.3, 0.1, 0.129], ["Si", 0.2, 0.4, 0.129], ["Si", 0.5, 0.5, 0.129], ["Si", 0.4, 0.8, 0.129], ["Si", 0.7, 0.9, 0.129], ["Si", 0.6, 0.2, 0.129], ["Si", 0.9, 0.3, 0.129], ["Si", 0.8, 0.6, 0.129], ["Si", 0.1, 0.7, 0.129], ["C", 0.25, 0.25, 0.0968], ["C", 0.35, 0.95, 0.0968], ["C", 0.45, 0.65, 0.0968], ["C", 0.55, 0.35, 0.0968], ["C", 0.65, 0.05, 0.0968], ["C", 0.75, 0.75, 0.0968], ["C", 0.85, 0.45, 0.0968], ["C", 0.95, 0.15, 0.0968], ["C", 0.05, 0.85, 0.0968], ["C", 0.15, 0.55, 0.0968], ["Si", 0.0961, 0.1999, 0.0635], ["Si", 0.1969, 0.9016, 0.0645], ["Si", 0.3003, 0.6017, 0.0653], ["Si", 0.4031, 0.3032, 0.0633], ["Si", 0.501, 0.0031, 0.065], ["Si", 0.5966, 0.6999, 0.0653], ["Si", 0.6973, 0.399, 0.0628], ["Si", 0.8044, 0.0988, 0.0636], ["Si", 0.9015, 0.798, 0.0658], ["Si", 0.9996, 0.5001, 0.0657], ["C", 0.1424, 0.0493, 0.0295], ["C", 0.4559, 0.1537, 0.0302], ["C", 0.3504, 0.4556, 0.0317], ["C", 0.64, 0.5518, 0.0308], ["C", 0.548, 0.8514, 0.0348], ["C", 0.8529, 0.9431, 0.0329], ["C", 0.7573, 0.2475, 0.029], ["C", 0.0484, 0.3541, 0.0329], ["C", 0.9492, 0.6485, 0.0341], ["C", 0.2487, 0.7514, 0.034], ["Si", 0.9988, 0.9653, 0.9973], ["Si", 0.2987, 0.1044, 0.0011], ["Si", 0.1997, 0.4, 0.0018], ["Si", 0.4808, 0.533, 0.997], ["Si", 0.3943, 0.8176, 0.0036], ["Si", 0.7006, 0.8876, 0.0038], ["Si", 0.6177, 0.172, 0.9974], ["Si", 0.9001, 0.333, 0.9982], ["Si", 0.7945, 0.6102, 0.0034], ["Si", 0.1038, 0.6867, 0.0031], ["O", 0.6342, 0.2539, 0.9555], ["O", 0.9415, 0.5095, 0.85], ["O", 0.0135, 0.2651, 0.8049], ["Ge", 0.7327, 0.3211, 0.4961], ["Ge", 0.1032, 0.9663, 0.5501], ["Ge", 0.0968, 0.6737, 0.5118], ["O", 0.8896, 0.3408, 0.472], ["O", 0.4775, 0.5055, 0.5579], ["Ge", 0.419, 0.4138, 0.7611], ["Ge", 0.5616, 0.1731, 0.6422], ["Ge", 0.3046, 0.8134, 0.6094], ["O", 0.2429, 0.7829, 0.7277], ["O", 0.0513, 0.8488, 0.513], ["O", 0.7285, 0.9114, 0.5962], ["O", 0.6476, 0.5473, 0.407], ["O", 0.3478, 0.9585, 0.9791], ["O", 0.8722, 0.8233, 0.7345], ["O", 0.0531, 0.3524, 0.4081], ["O", 0.2585, 0.0984, 0.8391], ["Ge", 0.2201, 0.9483, 0.7447], ["Ge", 0.9989, 0.3386, 0.8526], ["O", 0.3716, 0.9844, 0.7707], ["O", 0.9896, 0.5382, 0.5304], ["Ge", 0.9168, 0.9007, 0.7792], ["Ge", 0.2609, 0.2511, 0.5322], ["Ge", 0.5183, 0.1068, 0.497], ["O", 0.937, 0.6486, 0.4074], ["O", 0.4416, 0.6849, 0.9784], ["O", 0.6535, 0.0418, 0.6672], ["O", 0.7368, 0.5477, 0.5736], ["O", 0.0591, 0.8218, 0.9778], ["O", 0.0848, 0.961, 0.7783], ["Ge", 0.5416, 0.8241, 0.4667], ["Ge", 0.8559, 0.2199, 0.7834], ["Ge", 0.7605, 0.3749, 0.5892], ["O", 0.4476, 0.7364, 0.4317], ["O", 0.2444, 0.0727, 0.5398], ["O", 0.4642, 0.4577, 0.954], ["Ge", 0.6172, 0.5793, 0.5339], ["Ge", 0.8844, 0.6939, 0.6987], ["O", 0.9261, 0.3331, 0.6075], ["O", 0.6458, 0.1931, 0.4704], ["O", 0.1704, 0.1722, 0.6268], ["O", 0.1604, 0.0538, 0.4083], ["O", 0.7644, 0.56, 0.6962], ["O", 0.33, 0.9184, 0.6508], ["O", 0.7396, 0.2739, 0.5465], ["O", 0.2552, 0.6612, 0.5357], ["O", 0.6702, 0.8841, 0.4356], ["Ge", 0.9296, 0.6079, 0.8068], ["O", 0.9063, 0.2169, 0.8818], ["O", 0.4963, 0.1046, 0.5979], ["O", 0.837, 0.4751, 0.9785], ["O", 0.1111, 0.5785, 0.4664], ["O", 0.9231, 0.0264, 0.9574], ["O", 0.0426, 0.6064, 0.7005], ["Ge", 0.2489, 0.1901, 0.8832], ["O", 0.9231, 0.064, 0.6475], ["O", 0.3259, 0.2626, 0.7677], ["O", 0.6511, 0.3228, 0.6288], ["O", 0.1445, 0.8655, 0.5912], ["O", 0.1512, 0.5451, 0.9791], ["O", 0.7527, 0.3211, 0.8147], ["O", 0.0922, 0.6015, 0.784], ["Ge", 0.2713, 0.0862, 0.662], ["O", 0.4543, 0.1521, 0.4082], ["O", 0.6505, 0.0197, 0.9789], ["O", 0.1469, 0.0903, 0.9141], ["Ge", 0.5716, 0.9599, 0.5761], ["O", 0.5949, 0.7402, 0.5105], ["O", 0.1838, 0.0652, 0.7068], ["O", 0.2531, 0.2539, 0.9797], ["O", 0.1501, 0.2977, 0.4941], ["O", 0.4804, 0.4569, 0.809], ["Ge", 0.787, 0.9489, 0.6439], ["O", 0.896, 0.7815, 0.8177], ["O", 0.4069, 0.2112, 0.9055], ["O", 0.8135, 0.0464, 0.7844], ["O", 0.3098, 0.5174, 0.7338], ["O", 0.45, 0.8281, 0.5788], ["O", 0.5714, 0.3964, 0.7339], ["O", 0.9795, 0.2853, 0.9583], ["O", 0.606, 0.3939, 0.881], ["Ge", 0.0324, 0.4307, 0.4881], ["O", 0.3486, 0.4488, 0.4079], ["O", 0.4274, 0.2496, 0.5138], ["O", 0.4126, 0.1968, 0.6703], ["O", 0.8842, 0.9611, 0.4091], ["Ge", 0.1681, 0.6248, 0.7375], ["O", 0.7554, 0.2533, 0.4053], ["O", 0.7485, 0.7496, 0.9791], ["Ge", 0.5234, 0.3318, 0.923], ["Ge", 0.998, 0.1684, 0.6118], ["O", 0.237, 0.3749, 0.57], ["O", 0.1646, 0.3468, 0.8735], ["Ge", 0.5865, 0.3348, 0.8327], ["O", 0.8389, 0.299, 0.7369], ["O", 0.6553, 0.4817, 0.4921], ["O", 0.2145, 0.7472, 0.4085], ["O", 0.98, 0.0866, 0.5651], ["O", 0.5284, 0.1676, 0.823], ["O", 0.7934, 0.5627, 0.7755], ["O", 0.2931, 0.6329, 0.616], ["Ge", 0.3102, 0.5405, 0.5711], ["Ge", 0.7417, 0.4522, 0.7369], ["O", 0.6204, 0.0117, 0.5295], ["Ge", 0.3716, 0.1301, 0.8004], ["Ge", 0.9827, 0.1513, 0.9253], ["O", 0.4339, 0.9683, 0.4748], ["O", 0.8488, 0.7872, 0.6563]]}, "definitions": "The barrier for holes is the channel's valence edge less the insulator's, and that for electrons is the insulator's conduction edge less the channel's. By our own rule, the glass's valence edge passes over one filled level for every 20 anions, which in oxides usually puts it 0.2 to 0.7 eV under the highest, and with nitrogen can put it further. Its conduction edge passes over up to as many empty levels that are spread over fewer than ten atoms.", "run_times": ["r²SCAN and HSE06 on the channel's crystal in our DFT code (8 atoms): 9 s on 16 vCPUs (AMD EPYC).", "melt, quench and vibrations of the glass with PET-MAD, 6 runs (114 atoms): 2,234 to 2,953 s each on 4 vCPUs (AMD EPYC).", "r²SCAN relaxation of the glass in our DFT code, 6 runs (114 atoms): 148 to 634 s each on 16 vCPUs (AMD EPYC, Intel Xeon).", "levels of the glass in our DFT code, once with HSE06 and twice with dielectric-dependent PBE0, 6 runs (114 atoms): 408 to 4,064 s each on 16 vCPUs (AMD EPYC, Intel Xeon).", "melt and quench of the insulator on the channel with PET-MAD, 10 runs (240 atoms): 772 to 3,277 s each on 16 vCPUs (AMD EPYC, Intel Xeon).", "r²SCAN relaxation of the stack in our DFT code, 10 runs (240 atoms): 94 to 391 s each on 16 vCPUs (AMD EPYC, Intel Xeon)."]}